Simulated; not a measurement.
{"series": "Core levels after adsorption of the compounds MCl5 on α-cristobalite SiO₂(101) with 4.9 single silanols per nm²", "what_changes": "the central atom M", "about": "These values are gathered from the members' own records, and the series may have further members that aren't given here. A pair of members is compared in the methods that have both. The methods disagree on it if two put it in opposite orders, each by more than any stated margin, and it's otherwise too close to tell if one is within that margin. Signs are counted likewise. A percentage is null where the mean size is within the margin. Agreement between methods doesn't show that they're right.", "quantities": [{"quantity": "shift of the named atom's line from the free molecule's, in eV", "methods_and_checks": ["Plane-wave PAW DFT in VASP 6.6.1, as the difference of total energies with and without a core hole, corrected on a surface for the hole's periodic images. Each functional takes the same structure, which r²SCAN+rVV10 in our DFT code relaxed, mostly from a learned potential's proposal. Each element's binding energies are tied to one measured line, so the functionals' agreement on their size shows little, and it's their changes between members that test them. The runs have a frozen core, and on our test molecules r²SCAN's 2p shifts of Al, Si, P and S were on average 6 to 7% larger than all-electron PySCF's, by up to 0.6 eV, and some metals' were off by as large a share or more. A small shift whose initial- and final-state parts nearly cancel can be off by a larger one. A member with unlike atoms of an element gives the sort that its note names. Unless the quantity names an element, that atom can be of another element from one member to the next, as the one that binds comes first. Outside metals each face has its own zero, its vacuum level, so a change of binding energy between faces includes that of their potentials, and spectra wouldn't show it as it stands. Members can differ in their site and coverage, and their own records have the known errors."], "members": [{"member": "NbCl5", "note": "3d5/2 of Nb in NbCl5, bonded to 5 Cl, and to O of the surface; counted from free NbCl5's Nb bonded to 5 Cl; its sort is unchecked against measurements", "r²SCAN": -0.78, "HSE06": -0.73, "PBEsol": -0.85}, {"member": "TaCl5", "note": "4f7/2 of Ta in TaCl5, bonded to 5 Cl, and to O of the surface; counted from free TaCl5's Ta bonded to 5 Cl; its sort is unchecked against measurements", "r²SCAN": -0.81, "HSE06": -0.77, "PBEsol": -0.88}], "agreement": {"margin": 0.1, "all methods": {"on_each_member's_sign": {"agree": 2, "disagree": 0}, "on_each_pair's_order": {"agree": 0, "disagree": 0, "too_close_to_tell": 1}}, "HSE06 against r²SCAN": {"on_each_member's_sign": {"agree": 2, "disagree": 0}, "on_each_pair's_order": {"agree": 0, "disagree": 0, "too_close_to_tell": 1}, "mean_difference": 0.045, "mean_absolute_difference_as_percent_of_the_mean_size": 5.7, "mean_absolute_difference_in_changes_between_members_as_percent_of_their_mean_size": null}, "PBEsol against r²SCAN": {"on_each_member's_sign": {"agree": 2, "disagree": 0}, "on_each_pair's_order": {"agree": 0, "disagree": 0, "too_close_to_tell": 1}, "mean_difference": -0.07, "mean_absolute_difference_as_percent_of_the_mean_size": 8.8, "mean_absolute_difference_in_changes_between_members_as_percent_of_their_mean_size": null}}}, {"quantity": "Cl 2p3/2 binding energy from the clean face's vacuum level, in eV", "methods_and_checks": ["Plane-wave PAW DFT in VASP 6.6.1, as the difference of total energies with and without a core hole, corrected on a surface for the hole's periodic images. Each functional takes the same structure, which r²SCAN+rVV10 in our DFT code relaxed, mostly from a learned potential's proposal. Each element's binding energies are tied to one measured line, so the functionals' agreement on their size shows little, and it's their changes between members that test them. The runs have a frozen core, and on our test molecules r²SCAN's 2p shifts of Al, Si, P and S were on average 6 to 7% larger than all-electron PySCF's, by up to 0.6 eV, and some metals' were off by as large a share or more. A small shift whose initial- and final-state parts nearly cancel can be off by a larger one. A member with unlike atoms of an element gives the sort that its note names. Unless the quantity names an element, that atom can be of another element from one member to the next, as the one that binds comes first. Outside metals each face has its own zero, its vacuum level, so a change of binding energy between faces includes that of their potentials, and spectra wouldn't show it as it stands. Members can differ in their site and coverage, and their own records have the known errors."], "members": [{"member": "NbCl5", "note": "2p3/2 of Cl in NbCl5, bonded to Nb; the mean of 4 at 204.67 and 1 at 205.29 in r²SCAN; its sort is unchecked against measurements", "r²SCAN": 204.79, "HSE06": 204.84, "PBEsol": 204.77}, {"member": "MoCl5", "note": "2p3/2 of Cl in MoCl5, bonded to Mo; the mean of 4 at 204.51 and 1 at 205.21 in r²SCAN; its sort is unchecked against measurements", "r²SCAN": 204.65, "HSE06": 204.69}, {"member": "TaCl5", "note": "2p3/2 of Cl in TaCl5, bonded to Ta; the mean of 4 at 204.75 and 1 at 205.32 in r²SCAN; its sort is unchecked against measurements", "r²SCAN": 204.86, "HSE06": 204.89, "PBEsol": 204.84}, {"member": "WCl5", "note": "2p3/2 of Cl in WCl5, bonded to W; the mean of 2 at 204.39 and 3 at 204.64 in r²SCAN; its own record has a doubt; its sort is unchecked against measurements. At least one line's energy was slow to settle, probably as electrons drifted into a level that the hole pulls down, so every functional's value may include some or all of that transfer.", "r²SCAN": 204.54, "HSE06": 204.55}], "agreement": {"margin": 0.1, "all methods": {"on_each_member's_sign": {"agree": 4, "disagree": 0}, "on_each_pair's_order": {"agree": 5, "disagree": 0, "too_close_to_tell": 1}}, "HSE06 against r²SCAN": {"on_each_member's_sign": {"agree": 4, "disagree": 0}, "on_each_pair's_order": {"agree": 5, "disagree": 0, "too_close_to_tell": 1}, "mean_difference": 0.0325, "mean_absolute_difference_as_percent_of_the_mean_size": 0.0, "mean_absolute_difference_in_changes_between_members_as_percent_of_their_mean_size": 11.8}, "PBEsol against r²SCAN": {"on_each_member's_sign": {"agree": 2, "disagree": 0}, "on_each_pair's_order": {"agree": 0, "disagree": 0, "too_close_to_tell": 1}, "mean_difference": -0.02, "mean_absolute_difference_as_percent_of_the_mean_size": 0.0, "mean_absolute_difference_in_changes_between_members_as_percent_of_their_mean_size": null}}}, {"quantity": "shift from the substrate's own line, of a surface atom that the species has changed, in eV", "methods_and_checks": ["Plane-wave PAW DFT in VASP 6.6.1, as the difference of total energies with and without a core hole, corrected on a surface for the hole's periodic images. Each functional takes the same structure, which r²SCAN+rVV10 in our DFT code relaxed, mostly from a learned potential's proposal. Each element's binding energies are tied to one measured line, so the functionals' agreement on their size shows little, and it's their changes between members that test them. The runs have a frozen core, and on our test molecules r²SCAN's 2p shifts of Al, Si, P and S were on average 6 to 7% larger than all-electron PySCF's, by up to 0.6 eV, and some metals' were off by as large a share or more. A small shift whose initial- and final-state parts nearly cancel can be off by a larger one. A member with unlike atoms of an element gives the sort that its note names. Unless the quantity names an element, that atom can be of another element from one member to the next, as the one that binds comes first. Outside metals each face has its own zero, its vacuum level, so a change of binding energy between faces includes that of their potentials, and spectra wouldn't show it as it stands. Members can differ in their site and coverage, and their own records have the known errors."], "members": [{"member": "NbCl5", "note": "1s of surface O bonded to H and Si, and to Nb of the species; its sort is unchecked against measurements", "r²SCAN": 1.09, "HSE06": 1.14, "PBEsol": 1.0}, {"member": "MoCl5", "note": "1s of surface O bonded to H and Si, and to Mo of the species; its sort is unchecked against measurements", "r²SCAN": 1.25, "HSE06": 1.29}, {"member": "TaCl5", "note": "1s of surface O bonded to H and Si, and to Ta of the species; its sort is unchecked against measurements", "r²SCAN": 1.23, "HSE06": 1.27, "PBEsol": 1.13}, {"member": "WCl5", "note": "1s of surface O bonded to H and Si, and to W of the species; its own record has a doubt; its sort is unchecked against measurements", "r²SCAN": 1.19, "HSE06": 1.25}], "agreement": {"margin": 0.1, "all methods": {"on_each_member's_sign": {"agree": 4, "disagree": 0}, "on_each_pair's_order": {"agree": 2, "disagree": 0, "too_close_to_tell": 4}}, "HSE06 against r²SCAN": {"on_each_member's_sign": {"agree": 4, "disagree": 0}, "on_each_pair's_order": {"agree": 2, "disagree": 0, "too_close_to_tell": 4}, "mean_difference": 0.0475, "mean_absolute_difference_as_percent_of_the_mean_size": 4.0, "mean_absolute_difference_in_changes_between_members_as_percent_of_their_mean_size": null}, "PBEsol against r²SCAN": {"on_each_member's_sign": {"agree": 2, "disagree": 0}, "on_each_pair's_order": {"agree": 1, "disagree": 0}, "mean_difference": -0.095, "mean_absolute_difference_as_percent_of_the_mean_size": 8.2, "mean_absolute_difference_in_changes_between_members_as_percent_of_their_mean_size": 7.1}}}]}